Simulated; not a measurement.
{"formula": "Ti2Mn4Al3C3", "space_group": "C2/c", "property": "electric field gradients and quadrupole couplings", "method": {"name": "r²SCAN", "program": "dft", "known_error": "In our tests on 74 crystals, none a known magnet or with a U, 83 quadrupole couplings lay typically 10% from the measured ones, but small ones can be far off, and in four salts with nearly degenerate d orbitals Fe's Mössbauer splittings were mostly 1.6 to 3 times too large."}, "notes": ["The gradients are for atoms at rest. Vzz is the tensor's principal value of largest size. A coupling is the size of eQVzz/h, for the isotope's tabulated quadrupole moment Q (Stone, IAEA, INDC(NDS)-0833, 2021). A site's number counts its element's sites in the structure's order.", "The gradients are those of the magnetic state, whose order, uneven filling of the orbitals or slight distortion can give a site a gradient or an asymmetry that the structure's symmetry forbids. Where it makes a site's atoms differ, the largest is given. An NQR line leaves out the hyperfine field of that order, which would split it.", "The remaining notes are on the crystal's structure and ground state.", "r²SCAN can give a metal moments that are too large, or that the real one lacks, and can choose the wrong order."], "caution": "Some of these results are doubtful; see the notes after them.", "structure": {"cell": {"a": 8.817, "b": 5.07, "c": 13.126, "beta": 102.96}, "sites": [["Ti", "8f", 0.0492, 0.0822, 0.9008], ["Mn", "8f", 0.1112, 0.4133, 0.0814], ["Mn", "8f", 0.2241, 0.4188, 0.4184], ["Al", "4e", 0, 0.5033, 0.25], ["Al", "8f", 0.2064, 0.122, 0.2505], ["C", "4c", 0.25, 0.25, 0], ["C", "8f", 0.0839, 0.2518, 0.5001]], "relaxed_in": "r²SCAN", "starting_structure": "a calculated one from the Open Quantum Materials Database"}, "values": {"sites": {"Ti": {"Vzz_1e21_V_per_m2": -0.43, "asymmetry": 0.7, "isotope": "49Ti", "quadrupole_coupling_size_MHz": 2.57, "highest_NQR_line_MHz": 0.522}, "Mn1": {"Vzz_1e21_V_per_m2": -1.3, "asymmetry": 0.16, "isotope": "55Mn", "quadrupole_coupling_size_MHz": 10.4, "highest_NQR_line_MHz": 3.09}, "Mn2": {"Vzz_1e21_V_per_m2": -1.33, "asymmetry": 0.31, "isotope": "55Mn", "quadrupole_coupling_size_MHz": 10.6, "highest_NQR_line_MHz": 3.13}, "Al1": {"Vzz_1e21_V_per_m2": 2.5, "asymmetry": 0.95, "Vzz_axis": "along b", "isotope": "27Al", "quadrupole_coupling_size_MHz": 8.85, "highest_NQR_line_MHz": 2.36}, "Al2": {"Vzz_1e21_V_per_m2": 2.54, "asymmetry": 0.94, "Vzz_axis": "at 80° to its shortest bond (to Mn)", "isotope": "27Al", "quadrupole_coupling_size_MHz": 8.99, "highest_NQR_line_MHz": 2.4}, "C1": {"Vzz_1e21_V_per_m2": -0.87, "asymmetry": 0.5}, "C2": {"Vzz_1e21_V_per_m2": 0.6, "asymmetry": 0.4}}}, "ground_state": {"method": "r²SCAN", "program": "dft", "energy_above_hull_meV_per_atom": 120, "magnetic_order": "antiferromagnetic"}, "notes_on_the_results": {"notes": ["By Löwdin's projections, Al1's p orbital along the axis of Vzz holds 0.77 electrons, and the two across it 0.88 each on average; Al2's p orbital along the axis of Vzz holds 0.76 electrons, and the two across it 0.88 each on average. These counts move charge from anions to cations, so they compare only between sites with like neighbours, and to about 0.03 electron. In our tests an imbalance of under 0.2 electron followed the gradient poorly.", "At Ti, Mn1, Mn2, C1 and C2, a coarser mesh of k-points may change the gradient by up to a quarter, or by 0.04 × 10²¹ V/m² where it is small.", "Where the asymmetry is near 1, Vzz's sign and axis say little."]}, "run_times": {"this_property": ["r²SCAN single point with electric field gradients, 2 runs (24 atoms, spin-polarised): 4.5 min (300 k-points) and 7.5 min (735 k-points) on 16 vCPUs (Intel Xeon).", "r²SCAN single point (24 atoms, 300 k-points, spin-polarised): 2.5 min on 16 vCPUs (AMD EPYC).", "Together these used 3.9 vCPU-hours."]}}